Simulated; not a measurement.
{"series": "HfO2 with 2 X on cation sites and 4 Nb on cation sites, in a cell of 32 formula units, stress-free", "what_changes": "the element X", "about": "These values are gathered from the members' own records, and the series may have further members that aren't given here. A pair of members is compared in the methods that have both. The methods disagree on it if two put it in opposite orders, each by more than any stated margin, and it's otherwise too close to tell if one is within that margin. Signs are counted likewise. A percentage is null where the mean size is within the margin. Agreement between methods doesn't show that they're right.", "quantities": [{"quantity": "the monoclinic (P2₁/c) phase's energy over the polar phase's, in meV per formula unit", "methods_and_checks": ["DFT, from structures that the learned potential PET-MAD proposed. Each semilocal functional has its own relaxations, and any other method is a single point on those of r²SCAN+rVV10. The nearest checks against measurements follow, for r²SCAN+rVV10. The tetragonal phase's energy over the monoclinic's at 0 K, against the heats of that change in hot HfO2 and ZrO2: 28% too high on 2 values (mark 30%); the change is 98% off. This missed our marks. Whether the dopants with which one lab found a high remanent polarisation (Y, La, Sr, Ba, Nd, Sm and Er) favour polar over monoclinic HfO2, at 6.25%, more than those with a low one (Al, Ga, In, Mg, Co and Ni): 42 of 42 pairs go the right way. This met our marks. The order within either group wasn't tested. Which way HfO2's phases move with more Y, Sr, Ba, Mg or Ce, against experiment: 5 of 6 go the right way. This met our marks. The wrong one is Mg's."], "members": [{"member": "Mg", "r²SCAN+rVV10": -57.7, "r²SCAN": -73.2, "PBEsol": -72.5, "LDA": -62.2, "HSE06": -81.8}, {"member": "Ca", "r²SCAN+rVV10": -59.8, "r²SCAN": -74.9, "PBEsol": -74.6, "LDA": -64.0, "HSE06": -83.2}, {"member": "Sr", "r²SCAN+rVV10": -55.7, "r²SCAN": -69.5, "PBEsol": -70.1, "LDA": -59.7, "HSE06": -78.0}, {"member": "Ba", "r²SCAN+rVV10": -50.7, "r²SCAN": -69.1, "PBEsol": -65.9, "LDA": -52.8, "HSE06": -82.2}], "agreement": {"margin": 2.0, "all methods": {"on_each_member's_sign": {"agree": 4, "disagree": 0}, "on_each_pair's_order": {"agree": 1, "disagree": 1, "too_close_to_tell": 4}}, "r²SCAN against r²SCAN+rVV10": {"on_each_member's_sign": {"agree": 4, "disagree": 0}, "on_each_pair's_order": {"agree": 3, "disagree": 0, "too_close_to_tell": 3}, "mean_difference": -15.7, "mean_absolute_difference_as_percent_of_the_mean_size": 28.0, "mean_absolute_difference_in_changes_between_members_as_percent_of_their_mean_size": 48.5}, "PBEsol against r²SCAN+rVV10": {"on_each_member's_sign": {"agree": 4, "disagree": 0}, "on_each_pair's_order": {"agree": 5, "disagree": 0, "too_close_to_tell": 1}, "mean_difference": -14.8, "mean_absolute_difference_as_percent_of_the_mean_size": 26.4, "mean_absolute_difference_in_changes_between_members_as_percent_of_their_mean_size": 8.2}, "LDA against r²SCAN+rVV10": {"on_each_member's_sign": {"agree": 4, "disagree": 0}, "on_each_pair's_order": {"agree": 4, "disagree": 0, "too_close_to_tell": 2}, "mean_difference": -3.7, "mean_absolute_difference_as_percent_of_the_mean_size": 6.6, "mean_absolute_difference_in_changes_between_members_as_percent_of_their_mean_size": 25.3}, "HSE06 against r²SCAN+rVV10": {"on_each_member's_sign": {"agree": 4, "disagree": 0}, "on_each_pair's_order": {"agree": 1, "disagree": 1, "too_close_to_tell": 4}, "mean_difference": -25.3, "mean_absolute_difference_as_percent_of_the_mean_size": 45.2, "mean_absolute_difference_in_changes_between_members_as_percent_of_their_mean_size": 96.6}}}, {"quantity": "the tetragonal (P4₂/nmc) phase's energy over the polar phase's, in meV per formula unit", "methods_and_checks": ["DFT, from structures that the learned potential PET-MAD proposed. Each semilocal functional has its own relaxations, and any other method is a single point on those of r²SCAN+rVV10. The nearest checks against measurements follow, for r²SCAN+rVV10. The tetragonal phase's energy over the monoclinic's at 0 K, against the heats of that change in hot HfO2 and ZrO2: 28% too high on 2 values (mark 30%); the change is 98% off. This missed our marks. Whether the dopants with which one lab found a high remanent polarisation (Y, La, Sr, Ba, Nd, Sm and Er) favour polar over monoclinic HfO2, at 6.25%, more than those with a low one (Al, Ga, In, Mg, Co and Ni): 42 of 42 pairs go the right way. This met our marks. The order within either group wasn't tested. Which way HfO2's phases move with more Y, Sr, Ba, Mg or Ce, against experiment: 5 of 6 go the right way. This met our marks. The wrong one is Mg's."], "members": [{"member": "Mg", "note": "Its own record lists a doubt. The cell that is listed as tetragonal is so only on average. It has distorted with the cell's own period, and only 65% of the Hf and Zr that could have eight bonds keep them. An undistorted tetragonal phase would lie higher.", "r²SCAN+rVV10": 53.5, "r²SCAN": 51.6, "PBEsol": 49.4, "LDA": 46.9, "HSE06": 46.2}, {"member": "Ca", "note": "Its own record lists a doubt. The cell that is listed as tetragonal is so only on average. It has distorted with the cell's own period, and only 19% of the Hf and Zr that could have eight bonds keep them. An undistorted tetragonal phase would lie higher.", "r²SCAN+rVV10": 41.8, "r²SCAN": 33.3, "PBEsol": 38.9, "LDA": 37.4, "HSE06": 25.3}, {"member": "Sr", "note": "Its own record lists a doubt. The cell that is listed as tetragonal is so only on average. It has distorted with the cell's own period, and only 35% of the Hf and Zr that could have eight bonds keep them. An undistorted tetragonal phase would lie higher.", "r²SCAN+rVV10": 25.9, "r²SCAN": 18.0, "PBEsol": 22.9, "LDA": 31.6, "HSE06": 11.5}, {"member": "Ba", "note": "Its own record lists a doubt. The cell that is listed as tetragonal is so only on average. It has distorted with the cell's own period, and only 19% of the Hf and Zr that could have eight bonds keep them. An undistorted tetragonal phase would lie higher.", "r²SCAN+rVV10": 16.0, "r²SCAN": -0.8, "PBEsol": 10.3, "LDA": 22.2, "HSE06": -10.6}], "agreement": {"margin": 2.0, "all methods": {"on_each_member's_sign": {"agree": 3, "disagree": 1}, "on_each_pair's_order": {"agree": 6, "disagree": 0}}, "r²SCAN against r²SCAN+rVV10": {"on_each_member's_sign": {"agree": 3, "disagree": 0, "too_close_to_tell": 1}, "on_each_pair's_order": {"agree": 6, "disagree": 0}, "mean_difference": -8.77, "mean_absolute_difference_as_percent_of_the_mean_size": 25.6, "mean_absolute_difference_in_changes_between_members_as_percent_of_their_mean_size": 35.3}, "PBEsol against r²SCAN+rVV10": {"on_each_member's_sign": {"agree": 4, "disagree": 0}, "on_each_pair's_order": {"agree": 6, "disagree": 0}, "mean_difference": -3.92, "mean_absolute_difference_as_percent_of_the_mean_size": 11.4, "mean_absolute_difference_in_changes_between_members_as_percent_of_their_mean_size": 7.4}, "LDA against r²SCAN+rVV10": {"on_each_member's_sign": {"agree": 4, "disagree": 0}, "on_each_pair's_order": {"agree": 6, "disagree": 0}, "mean_difference": 0.225, "mean_absolute_difference_as_percent_of_the_mean_size": 16.7, "mean_absolute_difference_in_changes_between_members_as_percent_of_their_mean_size": 37.8}, "HSE06 against r²SCAN+rVV10": {"on_each_member's_sign": {"agree": 3, "disagree": 1}, "on_each_pair's_order": {"agree": 6, "disagree": 0}, "mean_difference": -16.2, "mean_absolute_difference_as_percent_of_the_mean_size": 47.2, "mean_absolute_difference_in_changes_between_members_as_percent_of_their_mean_size": 46.7}}}, {"quantity": "the polar phase's gap, in eV", "methods_and_checks": ["DFT, from structures that the learned potential PET-MAD proposed. Each semilocal functional has its own relaxations, and any other method is a single point on those of r²SCAN+rVV10. The gap counts a defect's level. The nearest checks against measurements follow. The HSE06 gap, against a film of Hf0.5Zr0.5O2: 6% too high on 1 value (mark 10%). This met our marks."], "members": [{"member": "Mg", "r²SCAN+rVV10": 3.23, "r²SCAN": 3.27, "PBEsol": 2.87, "LDA": 2.85, "HSE06": 4.3}, {"member": "Ca", "r²SCAN+rVV10": 3.45, "r²SCAN": 3.48, "PBEsol": 3.05, "LDA": 3.05, "HSE06": 4.54}, {"member": "Sr", "r²SCAN+rVV10": 3.4, "r²SCAN": 3.45, "PBEsol": 3.03, "LDA": 2.99, "HSE06": 4.5}, {"member": "Ba", "r²SCAN+rVV10": 2.76, "r²SCAN": 2.82, "PBEsol": 2.42, "LDA": 2.34, "HSE06": 3.8}], "agreement": {"margin": 0.03, "all methods": {"on_each_member's_sign": {"agree": 4, "disagree": 0}, "on_each_pair's_order": {"agree": 5, "disagree": 0, "too_close_to_tell": 1}}, "r²SCAN against r²SCAN+rVV10": {"on_each_member's_sign": {"agree": 4, "disagree": 0}, "on_each_pair's_order": {"agree": 5, "disagree": 0, "too_close_to_tell": 1}, "mean_difference": 0.045, "mean_absolute_difference_as_percent_of_the_mean_size": 1.4, "mean_absolute_difference_in_changes_between_members_as_percent_of_their_mean_size": 4.5}, "PBEsol against r²SCAN+rVV10": {"on_each_member's_sign": {"agree": 4, "disagree": 0}, "on_each_pair's_order": {"agree": 5, "disagree": 0, "too_close_to_tell": 1}, "mean_difference": -0.368, "mean_absolute_difference_as_percent_of_the_mean_size": 11.4, "mean_absolute_difference_in_changes_between_members_as_percent_of_their_mean_size": 8.5}, "LDA against r²SCAN+rVV10": {"on_each_member's_sign": {"agree": 4, "disagree": 0}, "on_each_pair's_order": {"agree": 6, "disagree": 0}, "mean_difference": -0.402, "mean_absolute_difference_as_percent_of_the_mean_size": 12.5, "mean_absolute_difference_in_changes_between_members_as_percent_of_their_mean_size": 5.8}, "HSE06 against r²SCAN+rVV10": {"on_each_member's_sign": {"agree": 4, "disagree": 0}, "on_each_pair's_order": {"agree": 6, "disagree": 0}, "mean_difference": 1.07, "mean_absolute_difference_as_percent_of_the_mean_size": 33.5, "mean_absolute_difference_in_changes_between_members_as_percent_of_their_mean_size": 8.9}}}, {"quantity": "the barrier to uniform reversal by the tetragonal structure, in meV per formula unit", "methods_and_checks": ["DFT, from structures that the learned potential PET-MAD proposed. Each semilocal functional has its own relaxations, and any other method is a single point on those of r²SCAN+rVV10. A barrier is its top over the starting state, so it leaves out the larger climb from any lower structure on the way. Barriers have no measured values. The nearest checks against measurements follow, for r²SCAN+rVV10. The steepest slope of a uniform reversal's energy against its polarisation, on the route where it's least, against the coercive fields along c of (111) HfO2 films with Ce, Y or Zr: 7.7 times as large on 5 values (mark 50%). This missed our marks. Films switch by nuclei and moving walls."], "members": [{"member": "Mg", "r²SCAN+rVV10": 62.6, "r²SCAN": 57.3, "PBEsol": 60.0, "LDA": 63.5, "HSE06": 53.0}, {"member": "Ca", "r²SCAN+rVV10": 60.5, "r²SCAN": 56.8, "PBEsol": 58.3, "LDA": 56.7, "HSE06": 52.8}, {"member": "Sr", "r²SCAN+rVV10": 49.4, "r²SCAN": 45.4, "PBEsol": 47.4, "LDA": 49.1, "HSE06": 42.9}, {"member": "Ba", "r²SCAN+rVV10": 51.9, "r²SCAN": 43.7, "PBEsol": 45.9, "LDA": 49.7, "HSE06": 39.7}], "agreement": {"margin": 2.0, "all methods": {"on_each_member's_sign": {"agree": 4, "disagree": 0}, "on_each_pair's_order": {"agree": 4, "disagree": 1, "too_close_to_tell": 1}}, "r²SCAN against r²SCAN+rVV10": {"on_each_member's_sign": {"agree": 4, "disagree": 0}, "on_each_pair's_order": {"agree": 4, "disagree": 0, "too_close_to_tell": 2}, "mean_difference": -5.3, "mean_absolute_difference_as_percent_of_the_mean_size": 9.4, "mean_absolute_difference_in_changes_between_members_as_percent_of_their_mean_size": 30.7}, "PBEsol against r²SCAN+rVV10": {"on_each_member's_sign": {"agree": 4, "disagree": 0}, "on_each_pair's_order": {"agree": 4, "disagree": 0, "too_close_to_tell": 2}, "mean_difference": -3.2, "mean_absolute_difference_as_percent_of_the_mean_size": 5.7, "mean_absolute_difference_in_changes_between_members_as_percent_of_their_mean_size": 25.7}, "LDA against r²SCAN+rVV10": {"on_each_member's_sign": {"agree": 4, "disagree": 0}, "on_each_pair's_order": {"agree": 5, "disagree": 0, "too_close_to_tell": 1}, "mean_difference": -1.35, "mean_absolute_difference_as_percent_of_the_mean_size": 3.2, "mean_absolute_difference_in_changes_between_members_as_percent_of_their_mean_size": 33.2}, "HSE06 against r²SCAN+rVV10": {"on_each_member's_sign": {"agree": 4, "disagree": 0}, "on_each_pair's_order": {"agree": 4, "disagree": 1, "too_close_to_tell": 1}, "mean_difference": -9.0, "mean_absolute_difference_as_percent_of_the_mean_size": 16.0}}}, {"quantity": "the barrier to uniform reversal across the cation planes, in meV per formula unit", "methods_and_checks": ["DFT, from structures that the learned potential PET-MAD proposed. Each semilocal functional has its own relaxations, and any other method is a single point on those of r²SCAN+rVV10. A barrier is its top over the starting state, so it leaves out the larger climb from any lower structure on the way. Barriers have no measured values. The nearest checks against measurements follow, for r²SCAN+rVV10. The steepest slope of a uniform reversal's energy against its polarisation, on the route where it's least, against the coercive fields along c of (111) HfO2 films with Ce, Y or Zr: 7.7 times as large on 5 values (mark 50%). This missed our marks. Films switch by nuclei and moving walls."], "members": [{"member": "Mg", "r²SCAN+rVV10": 158.7, "r²SCAN": 171.2, "PBEsol": 160.1, "LDA": 157.4, "HSE06": 186.2}, {"member": "Ca", "r²SCAN+rVV10": 147.1, "r²SCAN": 158.7, "PBEsol": 146.6, "LDA": 143.7, "HSE06": 173.1}, {"member": "Sr", "r²SCAN+rVV10": 147.0, "r²SCAN": 159.8, "PBEsol": 147.6, "LDA": 144.2, "HSE06": 176.2}, {"member": "Ba", "r²SCAN+rVV10": 94.7, "r²SCAN": 102.2, "PBEsol": 93.8, "LDA": 92.8, "HSE06": 110.3}], "agreement": {"margin": 2.0, "all methods": {"on_each_member's_sign": {"agree": 4, "disagree": 0}, "on_each_pair's_order": {"agree": 5, "disagree": 0, "too_close_to_tell": 1}}, "r²SCAN against r²SCAN+rVV10": {"on_each_member's_sign": {"agree": 4, "disagree": 0}, "on_each_pair's_order": {"agree": 5, "disagree": 0, "too_close_to_tell": 1}, "mean_difference": 11.1, "mean_absolute_difference_as_percent_of_the_mean_size": 8.1, "mean_absolute_difference_in_changes_between_members_as_percent_of_their_mean_size": 8.7}, "PBEsol against r²SCAN+rVV10": {"on_each_member's_sign": {"agree": 4, "disagree": 0}, "on_each_pair's_order": {"agree": 5, "disagree": 0, "too_close_to_tell": 1}, "mean_difference": 0.15, "mean_absolute_difference_as_percent_of_the_mean_size": 0.6, "mean_absolute_difference_in_changes_between_members_as_percent_of_their_mean_size": 4.2}, "LDA against r²SCAN+rVV10": {"on_each_member's_sign": {"agree": 4, "disagree": 0}, "on_each_pair's_order": {"agree": 5, "disagree": 0, "too_close_to_tell": 1}, "mean_difference": -2.35, "mean_absolute_difference_as_percent_of_the_mean_size": 1.7, "mean_absolute_difference_in_changes_between_members_as_percent_of_their_mean_size": 3.7}, "HSE06 against r²SCAN+rVV10": {"on_each_member's_sign": {"agree": 4, "disagree": 0}, "on_each_pair's_order": {"agree": 5, "disagree": 0, "too_close_to_tell": 1}, "mean_difference": 24.6, "mean_absolute_difference_as_percent_of_the_mean_size": 18.0, "mean_absolute_difference_in_changes_between_members_as_percent_of_their_mean_size": 22.0}}}, {"quantity": "the barrier on the lowest free path found, in meV per formula unit", "methods_and_checks": ["DFT, from structures that the learned potential PET-MAD proposed. Each semilocal functional has its own relaxations, and any other method is a single point on those of r²SCAN+rVV10. A barrier is its top over the starting state, so it leaves out the larger climb from any lower structure on the way. On a free path the rows of atoms needn't reverse in step, so its barrier depends on the cell's size. The main method is r²SCAN+rVV10. The other methods have only the saddle that is highest in the main one. Barriers have no measured values. The nearest checks against measurements follow, for r²SCAN+rVV10. The steepest slope of a uniform reversal's energy against its polarisation, on the route where it's least, against the coercive fields along c of (111) HfO2 films with Ce, Y or Zr: 7.7 times as large on 5 values (mark 50%). This missed our marks. Films switch by nuclei and moving walls."], "members": [{"member": "Mg", "r²SCAN+rVV10": 56.3, "PBEsol": 53.3, "LDA": 51.4}, {"member": "Ca", "r²SCAN+rVV10": 45.6, "r²SCAN": 43.5, "PBEsol": 42.5, "LDA": 42.4}, {"member": "Sr", "note": "Its own record lists a doubt. In LDA no saddle was found near the free path's top, so it has no value there.", "r²SCAN+rVV10": 30.2, "r²SCAN": 26.2, "PBEsol": 28.2}, {"member": "Ba", "note": "Its own record lists a doubt. On the free path HSE06 has only a point at the r²SCAN+rVV10 top, and is much lower there. Its own top may lie elsewhere on that path and be higher. The free path's top lies at 0.13 eV a cell in PET-MAD and 0.72 in r²SCAN+rVV10, where an atom has moved 0.23 Å from the path. So the search is a poor guide here, and it wasn't tested that this saddle still joins the two states.", "r²SCAN+rVV10": 22.7, "r²SCAN": 12.3, "PBEsol": 17.0, "LDA": 23.6, "HSE06": 4.0}]}, {"quantity": "the polarisation that reverses by the tetragonal structure, in μC/cm²", "methods_and_checks": ["DFT, from structures that the learned potential PET-MAD proposed. Each semilocal functional has its own relaxations, and any other method is a single point on those of r²SCAN+rVV10. The nearest checks against measurements follow, for r²SCAN+rVV10. The polarisation by the tetragonal route, against spontaneous ones inferred from Y-doped HfO2 films: 12% off on 3 values (mark 20%). This met our marks. That polarisation, against √3 times the remanent one of (111) HfO2 films with Ce, Y or Zr: 2.1 times as large on 5 values (mark 20%); the changes are 46% off; 2 of 2 go the right way. This missed our marks. A remanent value counts only the part of a film that is polar and switches."], "members": [{"member": "Mg", "r²SCAN+rVV10": 53.3, "r²SCAN": 50.6, "PBEsol": 53.7, "LDA": 56.5}, {"member": "Ca", "r²SCAN+rVV10": 52.8, "r²SCAN": 50.4, "PBEsol": 53.1, "LDA": 55.7}, {"member": "Sr", "r²SCAN+rVV10": 51.3, "r²SCAN": 48.4, "PBEsol": 51.6, "LDA": 54.5}, {"member": "Ba", "r²SCAN+rVV10": 53.8, "r²SCAN": 50.1, "PBEsol": 53.7, "LDA": 57.1}], "agreement": {"margin": 0.3, "all methods": {"on_each_member's_sign": {"agree": 4, "disagree": 0}, "on_each_pair's_order": {"agree": 3, "disagree": 1, "too_close_to_tell": 2}}, "r²SCAN against r²SCAN+rVV10": {"on_each_member's_sign": {"agree": 4, "disagree": 0}, "on_each_pair's_order": {"agree": 3, "disagree": 1, "too_close_to_tell": 2}, "mean_difference": -2.92, "mean_absolute_difference_as_percent_of_the_mean_size": 5.5, "mean_absolute_difference_in_changes_between_members_as_percent_of_their_mean_size": 51.2}, "PBEsol against r²SCAN+rVV10": {"on_each_member's_sign": {"agree": 4, "disagree": 0}, "on_each_pair's_order": {"agree": 5, "disagree": 0, "too_close_to_tell": 1}, "mean_difference": 0.225, "mean_absolute_difference_as_percent_of_the_mean_size": 0.5, "mean_absolute_difference_in_changes_between_members_as_percent_of_their_mean_size": 18.8}, "LDA against r²SCAN+rVV10": {"on_each_member's_sign": {"agree": 4, "disagree": 0}, "on_each_pair's_order": {"agree": 6, "disagree": 0}, "mean_difference": 3.15, "mean_absolute_difference_as_percent_of_the_mean_size": 6.0, "mean_absolute_difference_in_changes_between_members_as_percent_of_their_mean_size": 15.0}}}, {"quantity": "the polarisation that reverses across the cation planes, in μC/cm²", "methods_and_checks": ["DFT, from structures that the learned potential PET-MAD proposed. Each semilocal functional has its own relaxations, and any other method is a single point on those of r²SCAN+rVV10. The nearest checks against measurements follow, for r²SCAN+rVV10. The polarisation by the tetragonal route, against spontaneous ones inferred from Y-doped HfO2 films: 12% off on 3 values (mark 20%). This met our marks. That polarisation, against √3 times the remanent one of (111) HfO2 films with Ce, Y or Zr: 2.1 times as large on 5 values (mark 20%); the changes are 46% off; 2 of 2 go the right way. This missed our marks. A remanent value counts only the part of a film that is polar and switches."], "members": [{"member": "Mg", "r²SCAN+rVV10": 69.5, "r²SCAN": 71.5, "PBEsol": 69.3, "LDA": 68.7}, {"member": "Ca", "r²SCAN+rVV10": 69.3, "r²SCAN": 70.9, "PBEsol": 69.2, "LDA": 68.8}, {"member": "Sr", "r²SCAN+rVV10": 72.1, "r²SCAN": 73.8, "PBEsol": 71.8, "LDA": 71.3}, {"member": "Ba", "r²SCAN+rVV10": 64.1, "r²SCAN": 66.9, "PBEsol": 64.6, "LDA": 62.9}], "agreement": {"margin": 0.3, "all methods": {"on_each_member's_sign": {"agree": 4, "disagree": 0}, "on_each_pair's_order": {"agree": 5, "disagree": 0, "too_close_to_tell": 1}}, "r²SCAN against r²SCAN+rVV10": {"on_each_member's_sign": {"agree": 4, "disagree": 0}, "on_each_pair's_order": {"agree": 5, "disagree": 0, "too_close_to_tell": 1}, "mean_difference": 2.03, "mean_absolute_difference_as_percent_of_the_mean_size": 2.9, "mean_absolute_difference_in_changes_between_members_as_percent_of_their_mean_size": 16.1}, "PBEsol against r²SCAN+rVV10": {"on_each_member's_sign": {"agree": 4, "disagree": 0}, "on_each_pair's_order": {"agree": 5, "disagree": 0, "too_close_to_tell": 1}, "mean_difference": -0.025, "mean_absolute_difference_as_percent_of_the_mean_size": 0.4, "mean_absolute_difference_in_changes_between_members_as_percent_of_their_mean_size": 10.3}, "LDA against r²SCAN+rVV10": {"on_each_member's_sign": {"agree": 4, "disagree": 0}, "on_each_pair's_order": {"agree": 5, "disagree": 0, "too_close_to_tell": 1}, "mean_difference": -0.825, "mean_absolute_difference_as_percent_of_the_mean_size": 1.2, "mean_absolute_difference_in_changes_between_members_as_percent_of_their_mean_size": 8.7}}}]}